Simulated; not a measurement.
{"formula": "Li2SrPbSb2", "space_group": "P-3m1", "property": "effective masses", "method": {"name": "r²SCAN+rVV10 without spin–orbit coupling or phonons, as the bare bands' conductivity masses, averaged over each edge's carriers at 300 K", "program": "The DFT code and BoltzTraP2 26.3.1", "known_error": "In our tests on two lead chalcogenides, of whose gaps spin–orbit coupling takes much, masses without it were about four times the measured ones or more."}, "notes": ["A carrier's mass is the harmonic mean over directions.", "The distance to the next band is the least at one k-point, among the states within 0.1 eV of the edge.", "Coordinates of k are in the reciprocal axes of the conventional cell.", "The remaining notes are on the crystal's structure and ground state.", "The ground state's two gaps alone don't show whether spin–orbit coupling has inverted the bands.", "Without spin–orbit coupling, the gap in r²SCAN+rVV10 of a compound of Pb, Bi or Po can be far wider than the real one, as it is in PbTe and Bi₂Te₃.", "With spin–orbit coupling a gap in r²SCAN+rVV10 is usually too narrow, unless the bands are inverted, so it needn't be nearer the real one than the gap without."], "caution": "Some of these results are doubtful; see the notes after them.", "values": {"electron_mass_mₑ": 0.2, "electron_masses_by_direction_mₑ": {"in the ab plane": 0.24, "along c": 0.15}, "electron_density_of_states_mass_mₑ": 0.57, "effective_density_of_conduction_states_at_300_K_per_cm3": 1.1e+19, "conduction_bottom_at": "L", "distance_to_the_next_conduction_band_eV": 1.27, "hole_mass_mₑ": 0.29, "hole_masses_by_direction_mₑ": {"in the ab plane": 0.27, "along c": 0.35}, "hole_density_of_states_mass_mₑ": 1.4, "effective_density_of_valence_states_at_300_K_per_cm3": 4.4e+19, "valence_top_at": "near k = (0, 0.11, 0.08)", "distance_to_the_next_valence_band_eV": 0.03}, "structure": {"cell": {"a": 4.834, "c": 7.813}, "sites": [["Li", "2d", "1/3", "2/3", 0.3387], ["Sr", "1a", 0, 0, 0], ["Pb", "1b", 0, 0, 0.5], ["Sb", "2d", "1/3", "2/3", 0.7454]], "relaxed_in": "r²SCAN+rVV10", "starting_structure": "a calculated one from the Alexandria database"}, "ground_state": {"method": "r²SCAN+rVV10", "program": "dft", "energy_above_hull_meV_per_atom": 10, "magnetic_order": "none"}, "notes_on_the_results": {"notes": ["Spin–orbit coupling, which is left out, takes much of HSE06's gap, so the real masses may be far from these, and even several times lighter.", "Spin–orbit coupling may invert these bands, which would make these masses false.", "With spin–orbit coupling the conduction bottom is at A, so the electrons' masses may differ from these."]}, "run_times": {"this_property": ["r²SCAN+rVV10 single point with band energies, 2 runs (6 atoms, 196 k-points): 6 s (bands at 1 k-point) and 11 s (bands at 54 k-points) on 4 vCPUs (AMD EPYC).", "r²SCAN+rVV10 single point with band energies, 5 runs (6 atoms, 196 k-points): from 6 s (bands at 261 k-points) to 17 s (bands at 320 k-points) on 16 vCPUs, summing to 43 s.", "BoltzTraP2, band interpolation and Boltzmann transport (6 atoms, 6 bands, 782 irreducible k-points): 29 s on 4 vCPUs (Intel Xeon).", "Together these used 15 vCPU-minutes."]}}